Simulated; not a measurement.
{"material": "amorphous Sr₀.₆Si₀.₄O₁.₀₂N₀.₂₅ on GaN", "family": "amorphous insulators on GaN and silicon carbide", "design": {"channel": "GaN", "host": "Sr", "guest": "Si", "share": 0.4, "nitrogen": 0.2}, "what": "one periodic stack of amorphous Sr₀.₆Si₀.₄O₁.₀₂N₀.₂₅ and GaN(0001), with two interfaces", "formula": "Ga120Sr30H18N134O58Si20", "method": "Quenched from the melt with the learned potential PET-MAD, and partly relaxed in r²SCAN with the channel's inner planes held. The barriers use this stack's line-up, HSE06 edges for the channel, and dielectric-dependent PBE0 edges for the vibrating glass. The channel is two mirrored halves, whose backs are capped with hydrogen and face each other across a gap.", "check_against_measurements": {"summary": "Barriers for holes were compared with 18 photoemission values from three groups, mostly of simple oxides on GaN. A change of insulator within one group's values was 0.63 eV off, against 1.03 eV for predicting no change, but among the metal oxides alone it was hardly better than predicting no change. Barriers for electrons failed the same check (1.6 eV off, no better than no change), and oxynitrides, the interface's own dipole and the other properties are unchecked.", "properties": {"barrier for holes": {"bar": "missed, with an error in a change of 0.63 eV, where 0.5 was allowed and predicting no change gives 1.03", "least_change_taken_as_resolved": "0.65 eV"}}, "failed": {"barrier for electrons": "an error in a change of 1.63 eV, against a bar of 0.50 and 1.60 for predicting no change"}}, "known_limit": "Against 12 measured cases on GaN and SiC, ten of this method's conduction edges were within about 0.8 eV, as often high as low. MgO's was about 3 eV too low, and that of an oxide of Al and Ti 1.5 eV too high. So a change in the barrier for electrons between insulators was no better than predicting none.", "caveats": ["By our own rule, a cell is partly crystallised if its cations' strongest Bragg peak is over half a perfect crystal's. Glassy ones have 0.15 to 0.4 of it, and some lie between.", "The hybrid's gaps of these glasses can miss those of real films by about 2 eV either way. Silica's is 9.9 eV against a measured 8.9 (Afanas'ev and Stesmans, 2000), and MgO's barriers on GaN are 2.3 eV for holes and 0.1 for electrons, against a measured 1.2 and 2.8 (Supardan and colleagues, 2019)."], "quench_ps": 13.8, "partly_crystallised": false, "strongest_bragg_peak_of_the_cations": 0.235, "barriers_ev": {"electrons": 1.795, "holes": -0.133}, "r2scan_gap_at_one_k_point_ev": 0.86, "largest_force_left_ev_angstrom": 0.238, "structure_from_learned_potential": {"lattice_angstrom": [[9.567, 5.524, 0.0], [-9.567, 5.524, 0.0], [0.0, 0.0, 49.23]], "sites_fractional": [["Ga", 0.9973, 0.4972, 0.5707], ["Ga", 0.1599, 0.8307, 0.5717], ["Ga", 0.0004, 0.9989, 0.5698], ["Ga", 0.1671, 0.3295, 0.5694], ["Ga", 0.3287, 0.6658, 0.5678], ["Ga", 0.3402, 0.1702, 0.5736], ["Ga", 0.4963, 0.5001, 0.5687], ["Ga", 0.6602, 0.8294, 0.5709], ["Ga", 0.4856, 0.9915, 0.5741], ["Ga", 0.6661, 0.3352, 0.5639], ["Ga", 0.8263, 0.6647, 0.575], ["Ga", 0.8324, 0.1659, 0.5657], ["N", 0.1587, 0.662, 0.5562], ["N", 0.329, 0.0009, 0.5575], ["N", 0.1698, 0.1648, 0.5575], ["N", 0.3282, 0.4968, 0.5565], ["N", 0.4987, 0.8343, 0.5569], ["N", 0.5, 0.3352, 0.5564], ["N", 0.6649, 0.6667, 0.5569], ["N", 0.8297, 0.9978, 0.5578], ["N", 0.6616, 0.1629, 0.5594], ["N", 0.8331, 0.5026, 0.5575], ["N", 0.9912, 0.8284, 0.5583], ["N", 0.9995, 0.3312, 0.5569], ["Ga", 0.1657, 0.667, 0.5172], ["Ga", 0.3323, 0.0001, 0.5183], ["Ga", 0.168, 0.166, 0.5177], ["Ga", 0.3328, 0.4999, 0.5168], ["Ga", 0.5004, 0.834, 0.5175], ["Ga", 0.4975, 0.3329, 0.5165], ["Ga", 0.6676, 0.667, 0.5177], ["Ga", 0.8328, 0.9978, 0.517], ["Ga", 0.6641, 0.1639, 0.5167], ["Ga", 0.8354, 0.5033, 0.5171], ["Ga", 0.999, 0.8318, 0.5183], ["Ga", 0.0016, 0.3347, 0.5167], ["N", 0.0, 0.5, 0.5042], ["N", 0.1667, 0.8333, 0.5042], ["N", 0.0, 0.0, 0.5042], ["N", 0.1667, 0.3333, 0.5042], ["N", 0.3333, 0.6667, 0.5042], ["N", 0.3333, 0.1667, 0.5042], ["N", 0.5, 0.5, 0.5042], ["N", 0.6667, 0.8333, 0.5042], ["N", 0.5, 0.0, 0.5042], ["N", 0.6667, 0.3333, 0.5042], ["N", 0.8333, 0.6667, 0.5042], ["N", 0.8333, 0.1667, 0.5042], ["Ga", 0.0, 0.5, 0.4644], ["Ga", 0.1667, 0.8333, 0.4644], ["Ga", 0.0, 0.0, 0.4644], ["Ga", 0.1667, 0.3333, 0.4644], ["Ga", 0.3333, 0.6667, 0.4644], ["Ga", 0.3333, 0.1667, 0.4644], ["Ga", 0.5, 0.5, 0.4644], ["Ga", 0.6667, 0.8333, 0.4644], ["Ga", 0.5, 0.0, 0.4644], ["Ga", 0.6667, 0.3333, 0.4644], ["Ga", 0.8333, 0.6667, 0.4644], ["Ga", 0.8333, 0.1667, 0.4644], ["N", 0.1667, 0.6667, 0.4514], ["N", 0.3333, 1.0, 0.4514], ["N", 0.1667, 0.1667, 0.4514], ["N", 0.3333, 0.5, 0.4514], ["N", 0.5, 0.8333, 0.4514], ["N", 0.5, 0.3333, 0.4514], ["N", 0.6667, 0.6667, 0.4514], ["N", 0.8333, 1.0, 0.4514], ["N", 0.6667, 0.1667, 0.4514], ["N", 0.8333, 0.5, 0.4514], ["N", 0.0, 0.8333, 0.4514], ["N", 1.0, 0.3333, 0.4514], ["Ga", 0.1667, 0.6667, 0.4117], ["Ga", 0.3333, 1.0, 0.4117], ["Ga", 0.1667, 0.1667, 0.4117], ["Ga", 0.3333, 0.5, 0.4117], ["Ga", 0.5, 0.8333, 0.4117], ["Ga", 0.5, 0.3333, 0.4117], ["Ga", 0.6667, 0.6667, 0.4117], ["Ga", 0.8333, 1.0, 0.4117], ["Ga", 0.6667, 0.1667, 0.4117], ["Ga", 0.8333, 0.5, 0.4117], ["Ga", 0.0, 0.8333, 0.4117], ["Ga", 1.0, 0.3333, 0.4117], ["N", 0.0, 0.5, 0.3987], ["N", 0.1667, 0.8333, 0.3987], ["N", 0.0, 0.0, 0.3987], ["N", 0.1667, 0.3333, 0.3987], ["N", 0.3333, 0.6667, 0.3987], ["N", 0.3333, 0.1667, 0.3987], ["N", 0.5, 0.5, 0.3987], ["N", 0.6667, 0.8333, 0.3987], ["N", 0.5, 0.0, 0.3987], ["N", 0.6667, 0.3333, 0.3987], ["N", 0.8333, 0.6667, 0.3987], ["N", 0.8333, 0.1667, 0.3987], ["Ga", 0.0, 0.5, 0.3589], ["Ga", 0.1667, 0.8333, 0.3589], ["Ga", 0.0, 0.0, 0.3589], ["Ga", 0.1667, 0.3333, 0.3589], ["Ga", 0.3333, 0.6667, 0.3589], ["Ga", 0.3333, 0.1667, 0.3589], ["Ga", 0.5, 0.5, 0.3589], ["Ga", 0.6667, 0.8333, 0.3589], ["Ga", 0.5, 0.0, 0.3589], ["Ga", 0.6667, 0.3333, 0.3589], ["Ga", 0.8333, 0.6667, 0.3589], ["Ga", 0.8333, 0.1667, 0.3589], ["N", 0.1667, 0.6667, 0.3459], ["N", 0.3333, 1.0, 0.3459], ["N", 0.1667, 0.1667, 0.3459], ["N", 0.3333, 0.5, 0.3459], ["N", 0.5, 0.8333, 0.3459], ["N", 0.5, 0.3333, 0.3459], ["N", 0.6667, 0.6667, 0.3459], ["N", 0.8333, 1.0, 0.3459], ["N", 0.6667, 0.1667, 0.3459], ["N", 0.8333, 0.5, 0.3459], ["N", 0.0, 0.8333, 0.3459], ["N", 1.0, 0.3333, 0.3459], ["H", 0.3333, 1.0, 0.3252], ["H", 0.1667, 0.1667, 0.3252], ["H", 0.3333, 0.5, 0.3252], ["H", 0.5, 0.8333, 0.3252], ["H", 0.6667, 0.6667, 0.3252], ["H", 0.6667, 0.1667, 0.3252], ["H", 0.8333, 0.5, 0.3252], ["H", 0.0, 0.8333, 0.3252], ["H", 1.0, 0.3333, 0.3252], ["Ga", 0.0048, 0.5053, 0.9994], ["Ga", 0.1698, 0.8364, 0.0009], ["Ga", 0.9998, 0.0045, 0.0005], ["Ga", 0.1673, 0.3327, 0.998], ["Ga", 0.3354, 0.6669, 0.0017], ["Ga", 0.3304, 0.1674, 0.9991], ["Ga", 0.5089, 0.5001, 0.0015], ["Ga", 0.6707, 0.8335, 0.0], ["Ga", 0.502, 0.0013, 0.0006], ["Ga", 0.6802, 0.3253, 0.9989], ["Ga", 0.8378, 0.6658, 0.001], ["Ga", 0.8266, 0.1807, 0.9999], ["N", 0.1693, 0.6693, 0.014], ["N", 0.3348, 0.0032, 0.0125], ["N", 0.1676, 0.1687, 0.0138], ["N", 0.3378, 0.4989, 0.0122], ["N", 0.5034, 0.8334, 0.0123], ["N", 0.5071, 0.3296, 0.0106], ["N", 0.6721, 0.6689, 0.0141], ["N", 0.8322, 0.0081, 0.0113], ["N", 0.6601, 0.1597, 0.0166], ["N", 0.8371, 0.4999, 0.0128], ["N", 0.0018, 0.8364, 0.0124], ["N", 0.0035, 0.3382, 0.0122], ["Ga", 0.1664, 0.6666, 0.0532], ["Ga", 0.334, 0.001, 0.0526], ["Ga", 0.1671, 0.1674, 0.0528], ["Ga", 0.3333, 0.499, 0.0525], ["Ga", 0.501, 0.834, 0.0526], ["Ga", 0.5013, 0.3317, 0.0519], ["Ga", 0.6675, 0.6672, 0.0533], ["Ga", 0.833, 0.0017, 0.0521], ["Ga", 0.666, 0.1658, 0.0544], ["Ga", 0.8338, 0.4994, 0.0527], ["Ga", 0.0004, 0.8339, 0.0527], ["Ga", 0.0008, 0.334, 0.0522], ["N", 0.0, 0.5, 0.0658], ["N", 0.1667, 0.8333, 0.0658], ["N", 0.0, 0.0, 0.0658], ["N", 0.1667, 0.3333, 0.0658], ["N", 0.3333, 0.6667, 0.0658], ["N", 0.3333, 0.1667, 0.0658], ["N", 0.5, 0.5, 0.0658], ["N", 0.6667, 0.8333, 0.0658], ["N", 0.5, 0.0, 0.0658], ["N", 0.6667, 0.3333, 0.0658], ["N", 0.8333, 0.6667, 0.0658], ["N", 0.8333, 0.1667, 0.0658], ["Ga", 0.0, 0.5, 0.1055], ["Ga", 0.1667, 0.8333, 0.1055], ["Ga", 0.0, 0.0, 0.1055], ["Ga", 0.1667, 0.3333, 0.1055], ["Ga", 0.3333, 0.6667, 0.1055], ["Ga", 0.3333, 0.1667, 0.1055], ["Ga", 0.5, 0.5, 0.1055], ["Ga", 0.6667, 0.8333, 0.1055], ["Ga", 0.5, 0.0, 0.1055], ["Ga", 0.6667, 0.3333, 0.1055], ["Ga", 0.8333, 0.6667, 0.1055], ["Ga", 0.8333, 0.1667, 0.1055], ["N", 0.1667, 0.6667, 0.1185], ["N", 0.3333, 1.0, 0.1185], ["N", 0.1667, 0.1667, 0.1185], ["N", 0.3333, 0.5, 0.1185], ["N", 0.5, 0.8333, 0.1185], ["N", 0.5, 0.3333, 0.1185], ["N", 0.6667, 0.6667, 0.1185], ["N", 0.8333, 1.0, 0.1185], ["N", 0.6667, 0.1667, 0.1185], ["N", 0.8333, 0.5, 0.1185], ["N", 0.0, 0.8333, 0.1185], ["N", 1.0, 0.3333, 0.1185], ["Ga", 0.1667, 0.6667, 0.1583], ["Ga", 0.3333, 1.0, 0.1583], ["Ga", 0.1667, 0.1667, 0.1583], ["Ga", 0.3333, 0.5, 0.1583], ["Ga", 0.5, 0.8333, 0.1583], ["Ga", 0.5, 0.3333, 0.1583], ["Ga", 0.6667, 0.6667, 0.1583], ["Ga", 0.8333, 1.0, 0.1583], ["Ga", 0.6667, 0.1667, 0.1583], ["Ga", 0.8333, 0.5, 0.1583], ["Ga", 0.0, 0.8333, 0.1583], ["Ga", 1.0, 0.3333, 0.1583], ["N", 0.0, 0.5, 0.1713], ["N", 0.1667, 0.8333, 0.1713], ["N", 0.0, 0.0, 0.1713], ["N", 0.1667, 0.3333, 0.1713], ["N", 0.3333, 0.6667, 0.1713], ["N", 0.3333, 0.1667, 0.1713], ["N", 0.5, 0.5, 0.1713], ["N", 0.6667, 0.8333, 0.1713], ["N", 0.5, 0.0, 0.1713], ["N", 0.6667, 0.3333, 0.1713], ["N", 0.8333, 0.6667, 0.1713], ["N", 0.8333, 0.1667, 0.1713], ["Ga", 0.0, 0.5, 0.211], ["Ga", 0.1667, 0.8333, 0.211], ["Ga", 0.0, 0.0, 0.211], ["Ga", 0.1667, 0.3333, 0.211], ["Ga", 0.3333, 0.6667, 0.211], ["Ga", 0.3333, 0.1667, 0.211], ["Ga", 0.5, 0.5, 0.211], ["Ga", 0.6667, 0.8333, 0.211], ["Ga", 0.5, 0.0, 0.211], ["Ga", 0.6667, 0.3333, 0.211], ["Ga", 0.8333, 0.6667, 0.211], ["Ga", 0.8333, 0.1667, 0.211], ["N", 0.1667, 0.6667, 0.224], ["N", 0.3333, 1.0, 0.224], ["N", 0.1667, 0.1667, 0.224], ["N", 0.3333, 0.5, 0.224], ["N", 0.5, 0.8333, 0.224], ["N", 0.5, 0.3333, 0.224], ["N", 0.6667, 0.6667, 0.224], ["N", 0.8333, 1.0, 0.224], ["N", 0.6667, 0.1667, 0.224], ["N", 0.8333, 0.5, 0.224], ["N", 0.0, 0.8333, 0.224], ["N", 1.0, 0.3333, 0.224], ["H", 0.3333, 1.0, 0.2447], ["H", 0.1667, 0.1667, 0.2447], ["H", 0.3333, 0.5, 0.2447], ["H", 0.5, 0.8333, 0.2447], ["H", 0.6667, 0.6667, 0.2447], ["H", 0.6667, 0.1667, 0.2447], ["H", 0.8333, 0.5, 0.2447], ["H", 0.0, 0.8333, 0.2447], ["H", 1.0, 0.3333, 0.2447], ["O", 0.8512, 0.2531, 0.8525], ["O", 0.9534, 0.4495, 0.6068], ["Sr", 0.1179, 0.0974, 0.6985], ["O", 0.3735, 0.115, 0.7896], ["N", 0.7843, 0.6414, 0.6131], ["Sr", 0.5113, 0.0254, 0.7612], ["Si", 0.4427, 0.102, 0.7051], ["O", 0.0422, 0.5484, 0.9612], ["O", 0.6567, 0.4817, 0.6958], ["O", 0.1782, 0.3519, 0.8347], ["Sr", 0.6613, 0.7017, 0.8666], ["N", 0.4548, 0.9608, 0.6111], ["O", 0.3694, 0.3306, 0.8068], ["O", 0.288, 0.1572, 0.9613], ["Sr", 0.2894, 0.5166, 0.6389], ["Sr", 0.1801, 0.5008, 0.8684], ["Si", 0.0477, 0.1287, 0.7692], ["Si", 0.637, 0.6518, 0.6184], ["O", 0.7566, 0.1008, 0.9295], ["O", 0.0762, 0.1429, 0.6526], ["N", 0.1588, 0.8118, 0.6091], ["O", 0.5965, 0.2161, 0.9244], ["N", 0.0994, 0.0836, 0.7991], ["O", 0.0089, 0.0234, 0.963], ["O", 0.024, 0.5296, 0.706], ["O", 0.9186, 0.8431, 0.8519], ["Si", 0.9058, 0.3385, 0.6322], ["N", 0.9612, 0.6663, 0.7708], ["Sr", 0.6359, 0.0807, 0.877], ["O", 0.5363, 0.031, 0.6915], ["Sr", 0.574, 0.3658, 0.644], ["N", 0.7089, 0.0257, 0.7339], ["Sr", 0.6347, 0.0316, 0.6434], ["O", 0.3673, 0.1373, 0.6803], ["Si", 0.6083, 0.9414, 0.7063], ["O", 0.6635, 0.8089, 0.609], ["Sr", 0.2291, 0.4032, 0.7396], ["O", 0.6882, 0.8014, 0.9627], ["O", 0.3859, 0.2125, 0.6093], ["Sr", 0.2577, 0.7569, 0.6974], ["O", 0.4543, 0.9158, 0.9066], ["Si", 0.3481, 0.7612, 0.8973], ["O", 0.7326, 0.4087, 0.8666], ["Sr", 0.0633, 0.0902, 0.8537], ["Si", 0.3072, 0.8079, 0.6182], ["Si", 0.1479, 0.163, 0.9497], ["N", 0.5557, 0.2319, 0.7256], ["Sr", 0.5528, 0.5975, 0.7705], ["N", 0.029, 0.4171, 0.6559], ["O", 0.6001, 0.6333, 0.6508], ["Sr", 0.8017, 0.158, 0.8066], ["O", 0.3238, 0.9744, 0.7249], ["O", 0.3893, 0.639, 0.8981], ["Sr", 0.6034, 0.3366, 0.8219], ["Sr", 0.1032, 0.7838, 0.8458], ["O", 0.536, 0.072, 0.8244], ["O", 0.7081, 0.7659, 0.7366], ["O", 0.0037, 0.0248, 0.6075], ["Si", 0.0774, 0.4332, 0.6888], ["O", 0.893, 0.1835, 0.6212], ["O", 0.2534, 0.5204, 0.6909], ["O", 0.746, 0.2914, 0.6404], ["Sr", 0.1625, 0.9071, 0.765], ["Si", 0.7368, 0.9098, 0.7529], ["Sr", 0.9725, 0.3299, 0.9362], ["Si", 0.1887, 0.6869, 0.952], ["Sr", 0.8602, 0.8211, 0.8022], ["O", 0.2072, 0.7005, 0.9192], ["O", 0.7112, 0.5608, 0.7986], ["N", 0.2867, 0.081, 0.8377], ["O", 0.6924, 0.6615, 0.9192], ["O", 0.7043, 0.4874, 0.7478], ["O", 0.5479, 0.5214, 0.9637], ["Sr", 0.8369, 0.2918, 0.7332], ["Sr", 0.344, 0.0233, 0.9299], ["O", 0.2861, 0.7672, 0.6506], ["O", 0.5223, 0.0274, 0.9632], ["O", 0.4591, 0.4344, 0.7309], ["O", 0.032, 0.2932, 0.7073], ["O", 0.317, 0.6675, 0.9638], ["Sr", 0.7583, 0.4621, 0.9166], ["Si", 0.3685, 0.0102, 0.8175], ["O", 0.9981, 0.5282, 0.8438], ["O", 0.8223, 0.6513, 0.9631], ["O", 0.3005, 0.517, 0.7895], ["N", 0.6602, 0.878, 0.7844], ["Si", 0.0398, 0.1714, 0.6225], ["N", 0.28, 0.846, 0.8059], ["Sr", 0.881, 0.6686, 0.717], ["O", 0.006, 0.8409, 0.6795], ["Si", 0.5825, 0.3956, 0.7239], ["O", 0.3116, 0.6712, 0.6046], ["O", 0.9125, 0.9782, 0.7593], ["O", 0.1569, 0.3122, 0.6075], ["Si", 0.878, 0.4045, 0.8629], ["O", 0.4715, 0.7976, 0.7169], ["O", 0.6653, 0.9042, 0.8584], ["Si", 0.6583, 0.1488, 0.9463], ["Sr", 0.0692, 0.5289, 0.795], ["Sr", 0.5403, 0.6382, 0.6969], ["O", 0.4451, 0.5645, 0.8352], ["Sr", 0.8513, 0.877, 0.6513], ["Si", 0.6885, 0.6603, 0.9522], ["O", 0.1653, 0.1625, 0.7462], ["N", 0.1613, 0.3156, 0.96], ["O", 0.9458, 0.4287, 0.8941], ["O", 0.2827, 0.7533, 0.8675], ["Si", 0.8034, 0.5189, 0.7767], ["Sr", 0.9919, 0.6441, 0.6408], ["Si", 0.3194, 0.4436, 0.817], ["Sr", 0.3675, 0.5118, 0.9374], ["Si", 0.2697, 0.1567, 0.8079], ["O", 0.686, 0.9111, 0.6811], ["Sr", 0.2356, 0.0288, 0.6372], ["Sr", 0.4808, 0.8046, 0.8227], ["N", 0.7716, 0.2749, 0.9691], ["Sr", 0.8442, 0.946, 0.9251], ["O", 0.0066, 0.251, 0.7722], ["O", 0.1186, 0.1363, 0.917], ["O", 0.1941, 0.8277, 0.9634], ["O", 0.4926, 0.5211, 0.6059], ["N", 0.7978, 0.3665, 0.7863]]}, "structure_after_r2scan": {"lattice_angstrom": [[9.567, 5.524, 0.0], [-9.567, 5.524, 0.0], [0.0, 0.0, 49.23]], "sites_fractional": [["Ga", 0.998, 0.4967, 0.5707], ["Ga", 0.1616, 0.8301, 0.572], ["Ga", 0.0015, 0.9991, 0.5698], ["Ga", 0.1684, 0.3296, 0.5693], ["Ga", 0.3299, 0.6653, 0.5679], ["Ga", 0.3412, 0.1701, 0.5733], ["Ga", 0.4975, 0.5003, 0.5686], ["Ga", 0.6613, 0.8287, 0.5711], ["Ga", 0.4875, 0.9915, 0.5736], ["Ga", 0.6668, 0.3357, 0.5648], ["Ga", 0.8274, 0.6643, 0.5749], ["Ga", 0.8342, 0.1663, 0.567], ["N", 0.16, 0.6615, 0.5562], ["N", 0.33, 0.0006, 0.5573], ["N", 0.1704, 0.1649, 0.5572], ["N", 0.3294, 0.4969, 0.5563], ["N", 0.5, 0.8332, 0.5567], ["N", 0.5012, 0.3357, 0.5562], ["N", 0.6662, 0.6668, 0.5567], ["N", 0.8305, 0.998, 0.5579], ["N", 0.6636, 0.1638, 0.5591], ["N", 0.8341, 0.5024, 0.5575], ["N", 0.9933, 0.829, 0.5583], ["N", 0.0004, 0.3308, 0.5569], ["Ga", 0.1657, 0.6669, 0.5173], ["Ga", 0.3323, 0.0, 0.5184], ["Ga", 0.1681, 0.1661, 0.5178], ["Ga", 0.3328, 0.5, 0.5169], ["Ga", 0.5006, 0.8338, 0.5176], ["Ga", 0.498, 0.333, 0.5167], ["Ga", 0.6678, 0.6672, 0.5177], ["Ga", 0.8327, 0.9981, 0.5174], ["Ga", 0.6645, 0.1642, 0.5172], ["Ga", 0.8352, 0.5032, 0.5174], ["Ga", 0.9992, 0.8318, 0.5185], ["Ga", 0.0014, 0.3344, 0.517], ["N", 0.0, 0.5, 0.5042], ["N", 0.1667, 0.8333, 0.5042], ["N", 0.0, 0.0, 0.5042], ["N", 0.1667, 0.3333, 0.5042], ["N", 0.3333, 0.6667, 0.5042], ["N", 0.3333, 0.1667, 0.5042], ["N", 0.5, 0.5, 0.5042], ["N", 0.6667, 0.8333, 0.5042], ["N", 0.5, 0.0, 0.5042], ["N", 0.6667, 0.3333, 0.5042], ["N", 0.8333, 0.6667, 0.5042], ["N", 0.8333, 0.1667, 0.5042], ["Ga", 0.0, 0.5, 0.4644], ["Ga", 0.1667, 0.8333, 0.4644], ["Ga", 0.0, 0.0, 0.4644], ["Ga", 0.1667, 0.3333, 0.4644], ["Ga", 0.3333, 0.6667, 0.4644], ["Ga", 0.3333, 0.1667, 0.4644], ["Ga", 0.5, 0.5, 0.4644], ["Ga", 0.6667, 0.8333, 0.4644], ["Ga", 0.5, 0.0, 0.4644], ["Ga", 0.6667, 0.3333, 0.4644], ["Ga", 0.8333, 0.6667, 0.4644], ["Ga", 0.8333, 0.1667, 0.4644], ["N", 0.1667, 0.6667, 0.4514], ["N", 0.3333, 1.0, 0.4514], ["N", 0.1667, 0.1667, 0.4514], ["N", 0.3333, 0.5, 0.4514], ["N", 0.5, 0.8333, 0.4514], ["N", 0.5, 0.3333, 0.4514], ["N", 0.6667, 0.6667, 0.4514], ["N", 0.8333, 1.0, 0.4514], ["N", 0.6667, 0.1667, 0.4514], ["N", 0.8333, 0.5, 0.4514], ["N", 0.0, 0.8333, 0.4514], ["N", 1.0, 0.3333, 0.4514], ["Ga", 0.1667, 0.6667, 0.4117], ["Ga", 0.3333, 1.0, 0.4117], ["Ga", 0.1667, 0.1667, 0.4117], ["Ga", 0.3333, 0.5, 0.4117], ["Ga", 0.5, 0.8333, 0.4117], ["Ga", 0.5, 0.3333, 0.4117], ["Ga", 0.6667, 0.6667, 0.4117], ["Ga", 0.8333, 1.0, 0.4117], ["Ga", 0.6667, 0.1667, 0.4117], ["Ga", 0.8333, 0.5, 0.4117], ["Ga", 0.0, 0.8333, 0.4117], ["Ga", 1.0, 0.3333, 0.4117], ["N", 0.0, 0.5, 0.3987], ["N", 0.1667, 0.8333, 0.3987], ["N", 0.0, 0.0, 0.3987], ["N", 0.1667, 0.3333, 0.3987], ["N", 0.3333, 0.6667, 0.3987], ["N", 0.3333, 0.1667, 0.3987], ["N", 0.5, 0.5, 0.3987], ["N", 0.6667, 0.8333, 0.3987], ["N", 0.5, 0.0, 0.3987], ["N", 0.6667, 0.3333, 0.3987], ["N", 0.8333, 0.6667, 0.3987], ["N", 0.8333, 0.1667, 0.3987], ["Ga", 0.0, 0.5, 0.3589], ["Ga", 0.1667, 0.8333, 0.3589], ["Ga", 0.0, 0.0, 0.3589], ["Ga", 0.1667, 0.3333, 0.3589], ["Ga", 0.3333, 0.6667, 0.3589], ["Ga", 0.3333, 0.1667, 0.3589], ["Ga", 0.5, 0.5, 0.3589], ["Ga", 0.6667, 0.8333, 0.3589], ["Ga", 0.5, 0.0, 0.3589], ["Ga", 0.6667, 0.3333, 0.3589], ["Ga", 0.8333, 0.6667, 0.3589], ["Ga", 0.8333, 0.1667, 0.3589], ["N", 0.1667, 0.6667, 0.3459], ["N", 0.3333, 1.0, 0.3459], ["N", 0.1667, 0.1667, 0.3459], ["N", 0.3333, 0.5, 0.3459], ["N", 0.5, 0.8333, 0.3459], ["N", 0.5, 0.3333, 0.3459], ["N", 0.6667, 0.6667, 0.3459], ["N", 0.8333, 1.0, 0.3459], ["N", 0.6667, 0.1667, 0.3459], ["N", 0.8333, 0.5, 0.3459], ["N", 0.0, 0.8333, 0.3459], ["N", 1.0, 0.3333, 0.3459], ["H", 0.3333, 1.0, 0.3252], ["H", 0.1667, 0.1667, 0.3252], ["H", 0.3333, 0.5, 0.3252], ["H", 0.5, 0.8333, 0.3252], ["H", 0.6667, 0.6667, 0.3252], ["H", 0.6667, 0.1667, 0.3252], ["H", 0.8333, 0.5, 0.3252], ["H", 0.0, 0.8333, 0.3252], ["H", 1.0, 0.3333, 0.3252], ["Ga", 0.0034, 0.5052, 0.9986], ["Ga", 0.1697, 0.8363, 0.0008], ["Ga", 0.9988, 0.0035, 0.9989], ["Ga", 0.1655, 0.3303, 0.9976], ["Ga", 0.3338, 0.6656, 0.0005], ["Ga", 0.3291, 0.1667, 0.999], ["Ga", 0.5084, 0.5002, 0.0017], ["Ga", 0.6699, 0.8337, 0.9994], ["Ga", 0.5017, 0.0025, 0.0002], ["Ga", 0.6801, 0.3261, 0.9989], ["Ga", 0.8373, 0.6661, 0.001], ["Ga", 0.8265, 0.1815, 0.9994], ["N", 0.1686, 0.6684, 0.0136], ["N", 0.3347, 0.0032, 0.0125], ["N", 0.1656, 0.1666, 0.0135], ["N", 0.3368, 0.4985, 0.0119], ["N", 0.5018, 0.8331, 0.0117], ["N", 0.5063, 0.3294, 0.0108], ["N", 0.6719, 0.6698, 0.0142], ["N", 0.8321, 0.0081, 0.0108], ["N", 0.6604, 0.1602, 0.0164], ["N", 0.837, 0.5002, 0.0129], ["N", 0.0017, 0.8368, 0.0122], ["N", 0.003, 0.3388, 0.012], ["Ga", 0.1663, 0.6663, 0.0529], ["Ga", 0.3341, 0.0011, 0.0524], ["Ga", 0.1664, 0.1669, 0.0526], ["Ga", 0.3329, 0.499, 0.0522], ["Ga", 0.5006, 0.8338, 0.0522], ["Ga", 0.5011, 0.3315, 0.0518], ["Ga", 0.6676, 0.6675, 0.0533], ["Ga", 0.8332, 0.0019, 0.0517], ["Ga", 0.666, 0.1658, 0.0542], ["Ga", 0.8339, 0.4996, 0.0526], ["Ga", 0.0004, 0.8344, 0.0524], ["Ga", 0.0007, 0.3343, 0.052], ["N", 0.0, 0.5, 0.0658], ["N", 0.1667, 0.8333, 0.0658], ["N", 0.0, 0.0, 0.0658], ["N", 0.1667, 0.3333, 0.0658], ["N", 0.3333, 0.6667, 0.0658], ["N", 0.3333, 0.1667, 0.0658], ["N", 0.5, 0.5, 0.0658], ["N", 0.6667, 0.8333, 0.0658], ["N", 0.5, 0.0, 0.0658], ["N", 0.6667, 0.3333, 0.0658], ["N", 0.8333, 0.6667, 0.0658], ["N", 0.8333, 0.1667, 0.0658], ["Ga", 0.0, 0.5, 0.1055], ["Ga", 0.1667, 0.8333, 0.1055], ["Ga", 0.0, 0.0, 0.1055], ["Ga", 0.1667, 0.3333, 0.1055], ["Ga", 0.3333, 0.6667, 0.1055], ["Ga", 0.3333, 0.1667, 0.1055], ["Ga", 0.5, 0.5, 0.1055], ["Ga", 0.6667, 0.8333, 0.1055], ["Ga", 0.5, 0.0, 0.1055], ["Ga", 0.6667, 0.3333, 0.1055], ["Ga", 0.8333, 0.6667, 0.1055], ["Ga", 0.8333, 0.1667, 0.1055], ["N", 0.1667, 0.6667, 0.1185], ["N", 0.3333, 1.0, 0.1185], ["N", 0.1667, 0.1667, 0.1185], ["N", 0.3333, 0.5, 0.1185], ["N", 0.5, 0.8333, 0.1185], ["N", 0.5, 0.3333, 0.1185], ["N", 0.6667, 0.6667, 0.1185], ["N", 0.8333, 1.0, 0.1185], ["N", 0.6667, 0.1667, 0.1185], ["N", 0.8333, 0.5, 0.1185], ["N", 0.0, 0.8333, 0.1185], ["N", 1.0, 0.3333, 0.1185], ["Ga", 0.1667, 0.6667, 0.1583], ["Ga", 0.3333, 1.0, 0.1583], ["Ga", 0.1667, 0.1667, 0.1583], ["Ga", 0.3333, 0.5, 0.1583], ["Ga", 0.5, 0.8333, 0.1583], ["Ga", 0.5, 0.3333, 0.1583], ["Ga", 0.6667, 0.6667, 0.1583], ["Ga", 0.8333, 1.0, 0.1583], ["Ga", 0.6667, 0.1667, 0.1583], ["Ga", 0.8333, 0.5, 0.1583], ["Ga", 0.0, 0.8333, 0.1583], ["Ga", 1.0, 0.3333, 0.1583], ["N", 0.0, 0.5, 0.1713], ["N", 0.1667, 0.8333, 0.1713], ["N", 0.0, 0.0, 0.1713], ["N", 0.1667, 0.3333, 0.1713], ["N", 0.3333, 0.6667, 0.1713], ["N", 0.3333, 0.1667, 0.1713], ["N", 0.5, 0.5, 0.1713], ["N", 0.6667, 0.8333, 0.1713], ["N", 0.5, 0.0, 0.1713], ["N", 0.6667, 0.3333, 0.1713], ["N", 0.8333, 0.6667, 0.1713], ["N", 0.8333, 0.1667, 0.1713], ["Ga", 0.0, 0.5, 0.211], ["Ga", 0.1667, 0.8333, 0.211], ["Ga", 0.0, 0.0, 0.211], ["Ga", 0.1667, 0.3333, 0.211], ["Ga", 0.3333, 0.6667, 0.211], ["Ga", 0.3333, 0.1667, 0.211], ["Ga", 0.5, 0.5, 0.211], ["Ga", 0.6667, 0.8333, 0.211], ["Ga", 0.5, 0.0, 0.211], ["Ga", 0.6667, 0.3333, 0.211], ["Ga", 0.8333, 0.6667, 0.211], ["Ga", 0.8333, 0.1667, 0.211], ["N", 0.1667, 0.6667, 0.224], ["N", 0.3333, 1.0, 0.224], ["N", 0.1667, 0.1667, 0.224], ["N", 0.3333, 0.5, 0.224], ["N", 0.5, 0.8333, 0.224], ["N", 0.5, 0.3333, 0.224], ["N", 0.6667, 0.6667, 0.224], ["N", 0.8333, 1.0, 0.224], ["N", 0.6667, 0.1667, 0.224], ["N", 0.8333, 0.5, 0.224], ["N", 0.0, 0.8333, 0.224], ["N", 1.0, 0.3333, 0.224], ["H", 0.3333, 1.0, 0.2447], ["H", 0.1667, 0.1667, 0.2447], ["H", 0.3333, 0.5, 0.2447], ["H", 0.5, 0.8333, 0.2447], ["H", 0.6667, 0.6667, 0.2447], ["H", 0.6667, 0.1667, 0.2447], ["H", 0.8333, 0.5, 0.2447], ["H", 0.0, 0.8333, 0.2447], ["H", 1.0, 0.3333, 0.2447], ["O", 0.7951, 0.2791, 0.8487], ["O", 0.9482, 0.4458, 0.6064], ["Sr", 0.1348, 0.0942, 0.6972], ["O", 0.3906, 0.1114, 0.7901], ["N", 0.7866, 0.6401, 0.6128], ["Sr", 0.502, 0.9705, 0.7617], ["Si", 0.4528, 0.1056, 0.7054], ["O", 0.037, 0.5482, 0.9601], ["O", 0.6609, 0.4867, 0.696], ["O", 0.1773, 0.3356, 0.8356], ["Sr", 0.6986, 0.6843, 0.8655], ["N", 0.4601, 0.9603, 0.6103], ["O", 0.3808, 0.3249, 0.8093], ["O", 0.286, 0.1541, 0.9615], ["Sr", 0.298, 0.5161, 0.6391], ["Sr", 0.1887, 0.4989, 0.8679], ["Si", 0.0593, 0.1249, 0.7694], ["Si", 0.6393, 0.6494, 0.6186], ["O", 0.7531, 0.1066, 0.9288], ["O", 0.0824, 0.1452, 0.6524], ["N", 0.1628, 0.8093, 0.6092], ["O", 0.5978, 0.225, 0.9242], ["N", 0.1171, 0.0792, 0.7981], ["O", 0.0047, 0.0168, 0.9612], ["O", 0.0284, 0.5407, 0.7029], ["O", 0.9386, 0.8438, 0.8502], ["Si", 0.9086, 0.3381, 0.6323], ["N", 0.9714, 0.679, 0.7697], ["Sr", 0.6416, 0.0783, 0.8782], ["O", 0.5463, 0.0325, 0.6929], ["Sr", 0.5771, 0.3643, 0.647], ["N", 0.7193, 0.0234, 0.7348], ["Sr", 0.631, 0.0291, 0.6445], ["O", 0.3841, 0.1429, 0.6792], ["Si", 0.6159, 0.9413, 0.7075], ["O", 0.6653, 0.8069, 0.609], ["Sr", 0.2288, 0.3965, 0.7396], ["O", 0.6834, 0.7999, 0.9621], ["O", 0.3878, 0.2116, 0.6087], ["Sr", 0.2645, 0.7593, 0.6969], ["O", 0.4556, 0.9158, 0.9073], ["Si", 0.3478, 0.7606, 0.8982], ["O", 0.7748, 0.4916, 0.8694], ["Sr", 0.0856, 0.0856, 0.8566], ["Si", 0.3132, 0.8082, 0.618], ["Si", 0.1448, 0.1567, 0.949], ["N", 0.5644, 0.2371, 0.7251], ["Sr", 0.5593, 0.5939, 0.7716], ["N", 0.0373, 0.4186, 0.6548], ["O", 0.6004, 0.6297, 0.6508], ["Sr", 0.8281, 0.1813, 0.8054], ["O", 0.3256, 0.9766, 0.7233], ["O", 0.3752, 0.6307, 0.9013], ["Sr", 0.6274, 0.3321, 0.8206], ["Sr", 0.1209, 0.7863, 0.8458], ["O", 0.5449, 0.0555, 0.825], ["O", 0.7161, 0.7645, 0.7367], ["O", 0.0075, 0.0265, 0.6072], ["Si", 0.0809, 0.438, 0.6882], ["O", 0.8959, 0.1836, 0.6203], ["O", 0.2575, 0.523, 0.6905], ["O", 0.7493, 0.289, 0.6413], ["Sr", 0.1748, 0.9191, 0.7634], ["Si", 0.7462, 0.9064, 0.7537], ["Sr", 0.9732, 0.3259, 0.9353], ["Si", 0.1862, 0.6863, 0.9513], ["Sr", 0.8788, 0.8209, 0.8014], ["O", 0.202, 0.711, 0.9185], ["O", 0.7237, 0.5616, 0.7989], ["N", 0.2966, 0.0673, 0.8375], ["O", 0.6903, 0.6542, 0.9195], ["O", 0.7136, 0.4918, 0.7477], ["O", 0.5478, 0.5209, 0.9642], ["Sr", 0.8304, 0.2907, 0.7328], ["Sr", 0.3428, 0.0231, 0.9299], ["O", 0.3007, 0.7748, 0.6506], ["O", 0.5223, 0.0338, 0.963], ["O", 0.4641, 0.4357, 0.7315], ["O", 0.0314, 0.3007, 0.7074], ["O", 0.3102, 0.6585, 0.9626], ["Sr", 0.7806, 0.477, 0.9204], ["Si", 0.3808, 0.0006, 0.8168], ["O", 0.0157, 0.5338, 0.8434], ["O", 0.821, 0.651, 0.9633], ["O", 0.3062, 0.5062, 0.7908], ["N", 0.6628, 0.8675, 0.7848], ["Si", 0.044, 0.1731, 0.6225], ["N", 0.2939, 0.8365, 0.8043], ["Sr", 0.8881, 0.6739, 0.7165], ["O", 0.0148, 0.8456, 0.678], ["Si", 0.5892, 0.3994, 0.7243], ["O", 0.3141, 0.6691, 0.6046], ["O", 0.9198, 0.9751, 0.7606], ["O", 0.1609, 0.3132, 0.6072], ["Si", 0.882, 0.4323, 0.8628], ["O", 0.4758, 0.8023, 0.7196], ["O", 0.7073, 0.9065, 0.8721], ["Si", 0.6577, 0.1558, 0.946], ["Sr", 0.0932, 0.5567, 0.7937], ["Sr", 0.5419, 0.6381, 0.6976], ["O", 0.4395, 0.5547, 0.8379], ["Sr", 0.8534, 0.8787, 0.6511], ["Si", 0.6871, 0.6601, 0.9524], ["O", 0.1691, 0.1543, 0.7448], ["N", 0.1554, 0.3081, 0.9598], ["O", 0.9463, 0.4176, 0.8924], ["O", 0.2989, 0.7547, 0.867], ["Si", 0.8176, 0.5268, 0.7759], ["Sr", 0.9951, 0.6435, 0.6418], ["Si", 0.3211, 0.4321, 0.8185], ["Sr", 0.3651, 0.4931, 0.9366], ["Si", 0.2844, 0.1511, 0.8086], ["O", 0.6831, 0.903, 0.6817], ["Sr", 0.2423, 0.0272, 0.6368], ["Sr", 0.4936, 0.7986, 0.8256], ["N", 0.773, 0.2786, 0.9689], ["Sr", 0.806, 0.9305, 0.9189], ["O", 0.0217, 0.2484, 0.7724], ["O", 0.1349, 0.1415, 0.9158], ["O", 0.1957, 0.8274, 0.9636], ["O", 0.4944, 0.5221, 0.6055], ["N", 0.8224, 0.3797, 0.7846]]}, "definitions": "The barrier for holes is the channel's valence edge less the insulator's, and that for electrons is the insulator's conduction edge less the channel's. By our own rule, the glass's valence edge passes over one filled level for every 20 anions, which in oxides usually puts it 0.2 to 0.7 eV under the highest, and with nitrogen can put it further. Its conduction edge passes over up to as many empty levels that are spread over fewer than ten atoms.", "run_times": ["r²SCAN and HSE06 on the channel's crystal (4 atoms): 11 s on 16 vCPUs (Intel Xeon).", "melt, quench and vibrations of the glass with PET-MAD, 6 runs (109 atoms): 2,587 to 2,991 s each on 4 vCPUs (AMD EPYC).", "r²SCAN relaxation of the glass in the DFT code, 6 runs (109 atoms): 108 to 742 s each on 16 vCPUs (AMD EPYC, Intel Xeon).", "levels of the glass in the DFT code, once with HSE06 and twice with dielectric-dependent PBE0, 6 runs (109 atoms): 178 to 311 s each on 16 vCPUs (AMD EPYC).", "melt and quench of the insulator on the channel with PET-MAD, 10 runs (290 atoms): 871 to 2,170 s each on 16 vCPUs (AMD EPYC, Intel Xeon).", "r²SCAN relaxation of the stack in the DFT code, 10 runs (380 atoms): 400 to 1,351 s each on 16 vCPUs (AMD EPYC, Intel Xeon)."]}